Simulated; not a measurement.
{"series": "interstitial O beside site 52 in a stack of monoclinic HfO₂(001) on amorphous SiO₂, and in stacks of the same bonding, by the share of Zr among Hf and Zr", "what_changes": "the share of Zr among Hf and Zr", "about": "These values are gathered from the members' own records, and the series may have further members that aren't given here. A pair of members is compared in the methods that have both. The methods disagree on it if two put it in opposite orders, each by more than any stated margin, and it's otherwise too close to tell if one is within that margin. Signs are counted likewise. A percentage is null where the mean size is within the margin. Agreement between methods doesn't show that they're right.", "quantities": [{"quantity": "the formation energy of charge −2, in eV, with atoms exchanged with their elements and the Fermi level at the valence edge that each member names", "methods_and_checks": ["Plane-wave PAW DFT, with waves that fade out about a cutoff of 510 eV and end at 561, the one k-point (¼, ¼, ¼) and 0.01 eV of Gaussian smearing. The meta-GGA r²SCAN and the screened hybrid HSE06 each relaxed all the atoms, at a fixed lattice. Each cell is a periodic stack of 200 to 350 atoms or so, and a charge's images are corrected for in a model of layered dielectrics. Each charge has the lowest form that a search found near that site with the charge kept at the defect. Where a level lies outside the stack's gap, one of its charges is only metastable, and may lie several eV over a form that gives its carrier to the bands. A layer's band edges are calculated apart, in the same functional on a k-mesh, and lined up by the potential at its inner atoms. They are the bulk material's, and lack a thin layer's confinement, though a monolayer's are those of the lone sheet. A crystal's have r²SCAN's shift from spin–orbit coupling, which nothing else has, and a glass's lie in the tails of its bands. Against 10 measured levels of dangling bonds at Si and SiC under SiO₂, HSE06 was 0.58 eV off on average (28% of the gap). That failed our check, as it did no better between like cases than predicting no change. On Si its +1/0 levels were on average 0.31 eV too low (28%), and its 0/−1 levels 0.13 eV too high (12%). On SiC those of a C adatom over a second-layer C, which may not be the measured centre, were 2.01 eV too high (62%). Against 46 measured levels of main-group defects in bulk crystals, placed in the middle of such stacks' channels, HSE06 gave a value for 43, and was 0.13 eV off on average (7% of the gap). That missed our marks, but beat predicting no change between like cases. Against 24 measured levels of transition metals placed likewise, HSE06 was 0.18 eV off on average (13% of the gap). That passed our check. Against 9 measured levels in insulators, which are less surely assigned, HSE06 gave a value for 7, and was 0.54 eV off on average (8% of the insulator's calculated gap), mostly too low. That missed our marks, but beat predicting no change between like cases. Against 36 measured valence offsets at insulators, HSE06 was 0.73 eV off on average (36% of their size), mostly too low. That missed our marks, but beat predicting no change between like cases. HSE06's isotropic hyperfine couplings were a median of 22% from 9 measured ones. That missed our marks, but beat predicting no change between like cases."], "members": [{"member": "0%: interstitial O, 4.6 Å into the monoclinic HfO₂ from interface 2, monoclinic HfO₂(001) over amorphous SiO₂ (started beside O52), from the valence edge of monoclinic HfO₂", "note": "In HSE06's charge +2 two separate pairs of anions have bonded to each other (O52–O268 and O92–O241). A neutral interstitial makes one such peroxide, and the second takes the two holes. A level that makes it may be the stack's own, and the search reaches it beside only some defects. In HSE06's charge −2 the added atom has displaced one of the stack's own, which leaves O59 as the interstitial. The place given is that one's, but the near atoms are centred on the added atom.", "HSE06": 6.41, "HISS": 7.57, "r²SCAN": 4.55}, {"member": "100%: interstitial O, 4.6 Å into the monoclinic ZrO₂ from interface 2, monoclinic ZrO₂(001) over amorphous SiO₂ (started beside O52), from the valence edge of monoclinic ZrO₂", "note": "In HSE06's charge −2 the stack has rebonded well beyond the defect, and an atom over 5 Å away has moved by over 1 Å. Its energy and levels include that rearrangement. In HSE06's charge +2 two separate pairs of anions have bonded to each other (O52–O268 and O92–O241). A neutral interstitial makes one such peroxide, and the second takes the two holes. A level that makes it may be the stack's own, and the search reaches it beside only some defects. In HSE06's charge 0 and −2 the added atom has displaced one of the stack's own, which leaves O52 or O55 as the interstitial. The place given is that one's, but the near atoms are centred on the added atom.", "HSE06": 5.22, "HISS": 6.26, "r²SCAN": 3.43}], "agreement": {"margin": 0.05, "all methods": {"on_each_member's_sign": {"agree": 2, "disagree": 0}, "on_each_pair's_order": {"agree": 1, "disagree": 0}}, "HISS against HSE06": {"on_each_member's_sign": {"agree": 2, "disagree": 0}, "on_each_pair's_order": {"agree": 1, "disagree": 0}, "mean_difference": 1.1, "mean_absolute_difference_as_percent_of_the_mean_size": 18.9, "mean_absolute_difference_in_changes_between_members_as_percent_of_their_mean_size": 10.1}, "r²SCAN against HSE06": {"on_each_member's_sign": {"agree": 2, "disagree": 0}, "on_each_pair's_order": {"agree": 1, "disagree": 0}, "mean_difference": -1.82, "mean_absolute_difference_as_percent_of_the_mean_size": 31.4, "mean_absolute_difference_in_changes_between_members_as_percent_of_their_mean_size": 5.9}}}, {"quantity": "the formation energy of charge +2, in eV, with atoms exchanged with their elements and the Fermi level at the valence edge that each member names", "methods_and_checks": ["Plane-wave PAW DFT, with waves that fade out about a cutoff of 510 eV and end at 561, the one k-point (¼, ¼, ¼) and 0.01 eV of Gaussian smearing. The meta-GGA r²SCAN and the screened hybrid HSE06 each relaxed all the atoms, at a fixed lattice. Each cell is a periodic stack of 200 to 350 atoms or so, and a charge's images are corrected for in a model of layered dielectrics. Each charge has the lowest form that a search found near that site with the charge kept at the defect. Where a level lies outside the stack's gap, one of its charges is only metastable, and may lie several eV over a form that gives its carrier to the bands. A layer's band edges are calculated apart, in the same functional on a k-mesh, and lined up by the potential at its inner atoms. They are the bulk material's, and lack a thin layer's confinement, though a monolayer's are those of the lone sheet. A crystal's have r²SCAN's shift from spin–orbit coupling, which nothing else has, and a glass's lie in the tails of its bands. Against 10 measured levels of dangling bonds at Si and SiC under SiO₂, HSE06 was 0.58 eV off on average (28% of the gap). That failed our check, as it did no better between like cases than predicting no change. On Si its +1/0 levels were on average 0.31 eV too low (28%), and its 0/−1 levels 0.13 eV too high (12%). On SiC those of a C adatom over a second-layer C, which may not be the measured centre, were 2.01 eV too high (62%). Against 46 measured levels of main-group defects in bulk crystals, placed in the middle of such stacks' channels, HSE06 gave a value for 43, and was 0.13 eV off on average (7% of the gap). That missed our marks, but beat predicting no change between like cases. Against 24 measured levels of transition metals placed likewise, HSE06 was 0.18 eV off on average (13% of the gap). That passed our check. Against 9 measured levels in insulators, which are less surely assigned, HSE06 gave a value for 7, and was 0.54 eV off on average (8% of the insulator's calculated gap), mostly too low. That missed our marks, but beat predicting no change between like cases. Against 36 measured valence offsets at insulators, HSE06 was 0.73 eV off on average (36% of their size), mostly too low. That missed our marks, but beat predicting no change between like cases. HSE06's isotropic hyperfine couplings were a median of 22% from 9 measured ones. That missed our marks, but beat predicting no change between like cases."], "members": [{"member": "0%: interstitial O, 6.0 Å into the monoclinic HfO₂ from interface 1, monoclinic HfO₂(001) under amorphous SiO₂ (started beside O52), from the valence edge of monoclinic HfO₂", "note": "In HSE06's charge +2 two separate pairs of anions have bonded to each other (O52–O268 and O92–O241). A neutral interstitial makes one such peroxide, and the second takes the two holes. A level that makes it may be the stack's own, and the search reaches it beside only some defects. In HSE06's charge −2 the added atom has displaced one of the stack's own, which leaves O59 as the interstitial. The place given is that one's, but the near atoms are centred on the added atom.", "HSE06": -0.91, "HISS": -1.94, "r²SCAN": 0.48}, {"member": "100%: interstitial O, 6.0 Å into the monoclinic ZrO₂ from interface 1, monoclinic ZrO₂(001) under amorphous SiO₂ (started beside O52), from the valence edge of monoclinic ZrO₂", "note": "In HSE06's charge −2 the stack has rebonded well beyond the defect, and an atom over 5 Å away has moved by over 1 Å. Its energy and levels include that rearrangement. In HSE06's charge +2 two separate pairs of anions have bonded to each other (O52–O268 and O92–O241). A neutral interstitial makes one such peroxide, and the second takes the two holes. A level that makes it may be the stack's own, and the search reaches it beside only some defects. In HSE06's charge 0 and −2 the added atom has displaced one of the stack's own, which leaves O52 or O55 as the interstitial. The place given is that one's, but the near atoms are centred on the added atom.", "HSE06": -1.26, "HISS": -2.28, "r²SCAN": 0.04}], "agreement": {"margin": 0.05, "all methods": {"on_each_member's_sign": {"agree": 0, "disagree": 1, "too_close_to_tell": 1}, "on_each_pair's_order": {"agree": 1, "disagree": 0}}, "HISS against HSE06": {"on_each_member's_sign": {"agree": 2, "disagree": 0}, "on_each_pair's_order": {"agree": 1, "disagree": 0}, "mean_difference": -1.02, "mean_absolute_difference_as_percent_of_the_mean_size": 94.5, "mean_absolute_difference_in_changes_between_members_as_percent_of_their_mean_size": 2.9}, "r²SCAN against HSE06": {"on_each_member's_sign": {"agree": 0, "disagree": 1, "too_close_to_tell": 1}, "on_each_pair's_order": {"agree": 1, "disagree": 0}, "mean_difference": 1.35, "mean_absolute_difference_as_percent_of_the_mean_size": 124.0, "mean_absolute_difference_in_changes_between_members_as_percent_of_their_mean_size": 25.7}}}, {"quantity": "the formation energy of charge +1, in eV, with atoms exchanged with their elements and the Fermi level at the valence edge that each member names", "methods_and_checks": ["Plane-wave PAW DFT, with waves that fade out about a cutoff of 510 eV and end at 561, the one k-point (¼, ¼, ¼) and 0.01 eV of Gaussian smearing. The meta-GGA r²SCAN and the screened hybrid HSE06 each relaxed all the atoms, at a fixed lattice. Each cell is a periodic stack of 200 to 350 atoms or so, and a charge's images are corrected for in a model of layered dielectrics. Each charge has the lowest form that a search found near that site with the charge kept at the defect. Where a level lies outside the stack's gap, one of its charges is only metastable, and may lie several eV over a form that gives its carrier to the bands. A layer's band edges are calculated apart, in the same functional on a k-mesh, and lined up by the potential at its inner atoms. They are the bulk material's, and lack a thin layer's confinement, though a monolayer's are those of the lone sheet. A crystal's have r²SCAN's shift from spin–orbit coupling, which nothing else has, and a glass's lie in the tails of its bands. Against 10 measured levels of dangling bonds at Si and SiC under SiO₂, HSE06 was 0.58 eV off on average (28% of the gap). That failed our check, as it did no better between like cases than predicting no change. On Si its +1/0 levels were on average 0.31 eV too low (28%), and its 0/−1 levels 0.13 eV too high (12%). On SiC those of a C adatom over a second-layer C, which may not be the measured centre, were 2.01 eV too high (62%). Against 46 measured levels of main-group defects in bulk crystals, placed in the middle of such stacks' channels, HSE06 gave a value for 43, and was 0.13 eV off on average (7% of the gap). That missed our marks, but beat predicting no change between like cases. Against 24 measured levels of transition metals placed likewise, HSE06 was 0.18 eV off on average (13% of the gap). That passed our check. Against 9 measured levels in insulators, which are less surely assigned, HSE06 gave a value for 7, and was 0.54 eV off on average (8% of the insulator's calculated gap), mostly too low. That missed our marks, but beat predicting no change between like cases. Against 36 measured valence offsets at insulators, HSE06 was 0.73 eV off on average (36% of their size), mostly too low. That missed our marks, but beat predicting no change between like cases. HSE06's isotropic hyperfine couplings were a median of 22% from 9 measured ones. That missed our marks, but beat predicting no change between like cases."], "members": [{"member": "0%: interstitial O, 6.1 Å into the monoclinic HfO₂ from interface 1, monoclinic HfO₂(001) under amorphous SiO₂ (started beside O52), from the valence edge of monoclinic HfO₂", "note": "In HSE06's charge +2 two separate pairs of anions have bonded to each other (O52–O268 and O92–O241). A neutral interstitial makes one such peroxide, and the second takes the two holes. A level that makes it may be the stack's own, and the search reaches it beside only some defects. In HSE06's charge −2 the added atom has displaced one of the stack's own, which leaves O59 as the interstitial. The place given is that one's, but the near atoms are centred on the added atom.", "HSE06": 0.71, "r²SCAN": 1.11}, {"member": "100%: interstitial O, 4.9 Å into the monoclinic ZrO₂ from interface 1, monoclinic ZrO₂(001) under amorphous SiO₂ (started beside O52), from the valence edge of monoclinic ZrO₂", "note": "In HSE06's charge −2 the stack has rebonded well beyond the defect, and an atom over 5 Å away has moved by over 1 Å. Its energy and levels include that rearrangement. In HSE06's charge +2 two separate pairs of anions have bonded to each other (O52–O268 and O92–O241). A neutral interstitial makes one such peroxide, and the second takes the two holes. A level that makes it may be the stack's own, and the search reaches it beside only some defects. In HSE06's charge 0 and −2 the added atom has displaced one of the stack's own, which leaves O52 or O55 as the interstitial. The place given is that one's, but the near atoms are centred on the added atom.", "HSE06": 0.5, "HISS": 0.1, "r²SCAN": 0.87}], "agreement": {"margin": 0.05, "all methods": {"on_each_member's_sign": {"agree": 2, "disagree": 0}, "on_each_pair's_order": {"agree": 1, "disagree": 0}}, "r²SCAN against HSE06": {"on_each_member's_sign": {"agree": 2, "disagree": 0}, "on_each_pair's_order": {"agree": 1, "disagree": 0}, "mean_difference": 0.385, "mean_absolute_difference_as_percent_of_the_mean_size": 63.6, "mean_absolute_difference_in_changes_between_members_as_percent_of_their_mean_size": 14.3}}}, {"quantity": "the formation energy of charge −1, in eV, with atoms exchanged with their elements and the Fermi level at the valence edge that each member names", "methods_and_checks": ["Plane-wave PAW DFT, with waves that fade out about a cutoff of 510 eV and end at 561, the one k-point (¼, ¼, ¼) and 0.01 eV of Gaussian smearing. The meta-GGA r²SCAN and the screened hybrid HSE06 each relaxed all the atoms, at a fixed lattice. Each cell is a periodic stack of 200 to 350 atoms or so, and a charge's images are corrected for in a model of layered dielectrics. Each charge has the lowest form that a search found near that site with the charge kept at the defect. Where a level lies outside the stack's gap, one of its charges is only metastable, and may lie several eV over a form that gives its carrier to the bands. A layer's band edges are calculated apart, in the same functional on a k-mesh, and lined up by the potential at its inner atoms. They are the bulk material's, and lack a thin layer's confinement, though a monolayer's are those of the lone sheet. A crystal's have r²SCAN's shift from spin–orbit coupling, which nothing else has, and a glass's lie in the tails of its bands. Against 10 measured levels of dangling bonds at Si and SiC under SiO₂, HSE06 was 0.58 eV off on average (28% of the gap). That failed our check, as it did no better between like cases than predicting no change. On Si its +1/0 levels were on average 0.31 eV too low (28%), and its 0/−1 levels 0.13 eV too high (12%). On SiC those of a C adatom over a second-layer C, which may not be the measured centre, were 2.01 eV too high (62%). Against 46 measured levels of main-group defects in bulk crystals, placed in the middle of such stacks' channels, HSE06 gave a value for 43, and was 0.13 eV off on average (7% of the gap). That missed our marks, but beat predicting no change between like cases. Against 24 measured levels of transition metals placed likewise, HSE06 was 0.18 eV off on average (13% of the gap). That passed our check. Against 9 measured levels in insulators, which are less surely assigned, HSE06 gave a value for 7, and was 0.54 eV off on average (8% of the insulator's calculated gap), mostly too low. That missed our marks, but beat predicting no change between like cases. Against 36 measured valence offsets at insulators, HSE06 was 0.73 eV off on average (36% of their size), mostly too low. That missed our marks, but beat predicting no change between like cases. HSE06's isotropic hyperfine couplings were a median of 22% from 9 measured ones. That missed our marks, but beat predicting no change between like cases."], "members": [{"member": "0%: interstitial O, 6.2 Å into the monoclinic HfO₂ from interface 2, monoclinic HfO₂(001) over amorphous SiO₂ (started beside O52), from the valence edge of monoclinic HfO₂", "note": "In HSE06's charge +2 two separate pairs of anions have bonded to each other (O52–O268 and O92–O241). A neutral interstitial makes one such peroxide, and the second takes the two holes. A level that makes it may be the stack's own, and the search reaches it beside only some defects. In HSE06's charge −2 the added atom has displaced one of the stack's own, which leaves O59 as the interstitial. The place given is that one's, but the near atoms are centred on the added atom.", "HSE06": 4.41, "HISS": 5.06, "r²SCAN": 3.23}, {"member": "100%: interstitial O, 6.3 Å into the monoclinic ZrO₂ from interface 1, monoclinic ZrO₂(001) under amorphous SiO₂ (started beside O52), from the valence edge of monoclinic ZrO₂", "note": "In HSE06's charge −2 the stack has rebonded well beyond the defect, and an atom over 5 Å away has moved by over 1 Å. Its energy and levels include that rearrangement. In HSE06's charge +2 two separate pairs of anions have bonded to each other (O52–O268 and O92–O241). A neutral interstitial makes one such peroxide, and the second takes the two holes. A level that makes it may be the stack's own, and the search reaches it beside only some defects. In HSE06's charge 0 and −2 the added atom has displaced one of the stack's own, which leaves O52 or O55 as the interstitial. The place given is that one's, but the near atoms are centred on the added atom.", "HSE06": 4.28, "HISS": 4.94, "r²SCAN": 3.12}], "agreement": {"margin": 0.05, "all methods": {"on_each_member's_sign": {"agree": 2, "disagree": 0}, "on_each_pair's_order": {"agree": 1, "disagree": 0}}, "HISS against HSE06": {"on_each_member's_sign": {"agree": 2, "disagree": 0}, "on_each_pair's_order": {"agree": 1, "disagree": 0}, "mean_difference": 0.655, "mean_absolute_difference_as_percent_of_the_mean_size": 15.1, "mean_absolute_difference_in_changes_between_members_as_percent_of_their_mean_size": 7.7}, "r²SCAN against HSE06": {"on_each_member's_sign": {"agree": 2, "disagree": 0}, "on_each_pair's_order": {"agree": 1, "disagree": 0}, "mean_difference": -1.17, "mean_absolute_difference_as_percent_of_the_mean_size": 26.9, "mean_absolute_difference_in_changes_between_members_as_percent_of_their_mean_size": 15.4}}}, {"quantity": "the formation energy of charge 0, in eV, with atoms exchanged with their elements", "methods_and_checks": ["Plane-wave PAW DFT, with waves that fade out about a cutoff of 510 eV and end at 561, the one k-point (¼, ¼, ¼) and 0.01 eV of Gaussian smearing. The meta-GGA r²SCAN and the screened hybrid HSE06 each relaxed all the atoms, at a fixed lattice. Each cell is a periodic stack of 200 to 350 atoms or so, and a charge's images are corrected for in a model of layered dielectrics. Each charge has the lowest form that a search found near that site with the charge kept at the defect. Where a level lies outside the stack's gap, one of its charges is only metastable, and may lie several eV over a form that gives its carrier to the bands. A layer's band edges are calculated apart, in the same functional on a k-mesh, and lined up by the potential at its inner atoms. They are the bulk material's, and lack a thin layer's confinement, though a monolayer's are those of the lone sheet. A crystal's have r²SCAN's shift from spin–orbit coupling, which nothing else has, and a glass's lie in the tails of its bands. Against 10 measured levels of dangling bonds at Si and SiC under SiO₂, HSE06 was 0.58 eV off on average (28% of the gap). That failed our check, as it did no better between like cases than predicting no change. On Si its +1/0 levels were on average 0.31 eV too low (28%), and its 0/−1 levels 0.13 eV too high (12%). On SiC those of a C adatom over a second-layer C, which may not be the measured centre, were 2.01 eV too high (62%). Against 46 measured levels of main-group defects in bulk crystals, placed in the middle of such stacks' channels, HSE06 gave a value for 43, and was 0.13 eV off on average (7% of the gap). That missed our marks, but beat predicting no change between like cases. Against 24 measured levels of transition metals placed likewise, HSE06 was 0.18 eV off on average (13% of the gap). That passed our check. Against 9 measured levels in insulators, which are less surely assigned, HSE06 gave a value for 7, and was 0.54 eV off on average (8% of the insulator's calculated gap), mostly too low. That missed our marks, but beat predicting no change between like cases. Against 36 measured valence offsets at insulators, HSE06 was 0.73 eV off on average (36% of their size), mostly too low. That missed our marks, but beat predicting no change between like cases. HSE06's isotropic hyperfine couplings were a median of 22% from 9 measured ones. That missed our marks, but beat predicting no change between like cases."], "members": [{"member": "0%: interstitial O, 6.3 Å into the monoclinic HfO₂ from interface 1, monoclinic HfO₂(001) under amorphous SiO₂ (started beside O52), from the valence edge of monoclinic HfO₂", "note": "In HSE06's charge +2 two separate pairs of anions have bonded to each other (O52–O268 and O92–O241). A neutral interstitial makes one such peroxide, and the second takes the two holes. A level that makes it may be the stack's own, and the search reaches it beside only some defects. In HSE06's charge −2 the added atom has displaced one of the stack's own, which leaves O59 as the interstitial. The place given is that one's, but the near atoms are centred on the added atom.", "HSE06": 1.8, "HISS": 1.83, "r²SCAN": 1.59}, {"member": "100%: interstitial O, 3.6 Å into the monoclinic ZrO₂ from interface 1, monoclinic ZrO₂(001) under amorphous SiO₂ (started beside O52), from the valence edge of monoclinic ZrO₂", "note": "In HSE06's charge −2 the stack has rebonded well beyond the defect, and an atom over 5 Å away has moved by over 1 Å. Its energy and levels include that rearrangement. In HSE06's charge +2 two separate pairs of anions have bonded to each other (O52–O268 and O92–O241). A neutral interstitial makes one such peroxide, and the second takes the two holes. A level that makes it may be the stack's own, and the search reaches it beside only some defects. In HSE06's charge 0 and −2 the added atom has displaced one of the stack's own, which leaves O52 or O55 as the interstitial. The place given is that one's, but the near atoms are centred on the added atom.", "HSE06": 1.54, "HISS": 1.56, "r²SCAN": 1.32}], "agreement": {"margin": 0.05, "all methods": {"on_each_member's_sign": {"agree": 2, "disagree": 0}, "on_each_pair's_order": {"agree": 1, "disagree": 0}}, "HISS against HSE06": {"on_each_member's_sign": {"agree": 2, "disagree": 0}, "on_each_pair's_order": {"agree": 1, "disagree": 0}, "mean_difference": 0.025, "mean_absolute_difference_as_percent_of_the_mean_size": 1.5, "mean_absolute_difference_in_changes_between_members_as_percent_of_their_mean_size": 3.8}, "r²SCAN against HSE06": {"on_each_member's_sign": {"agree": 2, "disagree": 0}, "on_each_pair's_order": {"agree": 1, "disagree": 0}, "mean_difference": -0.215, "mean_absolute_difference_as_percent_of_the_mean_size": 12.9, "mean_absolute_difference_in_changes_between_members_as_percent_of_their_mean_size": 3.8}}}, {"quantity": "the level +1/0, in eV over the valence edge that each member names", "methods_and_checks": ["Plane-wave PAW DFT, with waves that fade out about a cutoff of 510 eV and end at 561, the one k-point (¼, ¼, ¼) and 0.01 eV of Gaussian smearing. The meta-GGA r²SCAN and the screened hybrid HSE06 each relaxed all the atoms, at a fixed lattice. Each cell is a periodic stack of 200 to 350 atoms or so, and a charge's images are corrected for in a model of layered dielectrics. Each charge has the lowest form that a search found near that site with the charge kept at the defect. Where a level lies outside the stack's gap, one of its charges is only metastable, and may lie several eV over a form that gives its carrier to the bands. A layer's band edges are calculated apart, in the same functional on a k-mesh, and lined up by the potential at its inner atoms. They are the bulk material's, and lack a thin layer's confinement, though a monolayer's are those of the lone sheet. A crystal's have r²SCAN's shift from spin–orbit coupling, which nothing else has, and a glass's lie in the tails of its bands. Against 10 measured levels of dangling bonds at Si and SiC under SiO₂, HSE06 was 0.58 eV off on average (28% of the gap). That failed our check, as it did no better between like cases than predicting no change. On Si its +1/0 levels were on average 0.31 eV too low (28%), and its 0/−1 levels 0.13 eV too high (12%). On SiC those of a C adatom over a second-layer C, which may not be the measured centre, were 2.01 eV too high (62%). Against 46 measured levels of main-group defects in bulk crystals, placed in the middle of such stacks' channels, HSE06 gave a value for 43, and was 0.13 eV off on average (7% of the gap). That missed our marks, but beat predicting no change between like cases. Against 24 measured levels of transition metals placed likewise, HSE06 was 0.18 eV off on average (13% of the gap). That passed our check. Against 9 measured levels in insulators, which are less surely assigned, HSE06 gave a value for 7, and was 0.54 eV off on average (8% of the insulator's calculated gap), mostly too low. That missed our marks, but beat predicting no change between like cases. Against 36 measured valence offsets at insulators, HSE06 was 0.73 eV off on average (36% of their size), mostly too low. That missed our marks, but beat predicting no change between like cases. HSE06's isotropic hyperfine couplings were a median of 22% from 9 measured ones. That missed our marks, but beat predicting no change between like cases."], "members": [{"member": "0%: interstitial O, in charge +1, 6.1 Å into the monoclinic HfO₂ from interface 1, monoclinic HfO₂(001) under amorphous SiO₂; in charge 0, 6.3 Å into the monoclinic HfO₂ from interface 1, monoclinic HfO₂(001) under amorphous SiO₂ (started beside O52), from the valence edge of monoclinic HfO₂", "note": "In HSE06 these two charges are never the lowest together. In HSE06's charge +2 two separate pairs of anions have bonded to each other (O52–O268 and O92–O241). A neutral interstitial makes one such peroxide, and the second takes the two holes. A level that makes it may be the stack's own, and the search reaches it beside only some defects. In HSE06's charge −2 the added atom has displaced one of the stack's own, which leaves O59 as the interstitial. The place given is that one's, but the near atoms are centred on the added atom.", "HSE06": 1.1, "TASK": 0.36, "r²SCAN": 0.48}, {"member": "100%: interstitial O, in charge +1, 4.9 Å into the monoclinic ZrO₂ from interface 1, monoclinic ZrO₂(001) under amorphous SiO₂; in charge 0, 3.6 Å into the monoclinic ZrO₂ from interface 1, monoclinic ZrO₂(001) under amorphous SiO₂ (started beside O52), from the valence edge of monoclinic ZrO₂", "note": "In HSE06 these two charges are never the lowest together. In HSE06's charge −2 the stack has rebonded well beyond the defect, and an atom over 5 Å away has moved by over 1 Å. Its energy and levels include that rearrangement. In HSE06's charge +2 two separate pairs of anions have bonded to each other (O52–O268 and O92–O241). A neutral interstitial makes one such peroxide, and the second takes the two holes. A level that makes it may be the stack's own, and the search reaches it beside only some defects. In HSE06's charge 0 and −2 the added atom has displaced one of the stack's own, which leaves O52 or O55 as the interstitial. The place given is that one's, but the near atoms are centred on the added atom.", "HSE06": 1.05, "HISS": 1.46, "TASK": 0.35, "r²SCAN": 0.45}], "agreement": {"margin": 0.05, "TASK against HSE06": {"on_each_member's_sign": {"agree": 2, "disagree": 0}, "on_each_pair's_order": {"agree": 0, "disagree": 0, "too_close_to_tell": 1}, "mean_difference": -0.72, "mean_absolute_difference_as_percent_of_the_mean_size": 67.0, "mean_absolute_difference_in_changes_between_members_as_percent_of_their_mean_size": 80.0}, "r²SCAN against HSE06": {"on_each_member's_sign": {"agree": 2, "disagree": 0}, "on_each_pair's_order": {"agree": 0, "disagree": 0, "too_close_to_tell": 1}, "mean_difference": -0.61, "mean_absolute_difference_as_percent_of_the_mean_size": 56.7, "mean_absolute_difference_in_changes_between_members_as_percent_of_their_mean_size": 40.0}}}, {"quantity": "the level +2/+1, in eV over the valence edge that each member names", "methods_and_checks": ["Plane-wave PAW DFT, with waves that fade out about a cutoff of 510 eV and end at 561, the one k-point (¼, ¼, ¼) and 0.01 eV of Gaussian smearing. The meta-GGA r²SCAN and the screened hybrid HSE06 each relaxed all the atoms, at a fixed lattice. Each cell is a periodic stack of 200 to 350 atoms or so, and a charge's images are corrected for in a model of layered dielectrics. Each charge has the lowest form that a search found near that site with the charge kept at the defect. Where a level lies outside the stack's gap, one of its charges is only metastable, and may lie several eV over a form that gives its carrier to the bands. A layer's band edges are calculated apart, in the same functional on a k-mesh, and lined up by the potential at its inner atoms. They are the bulk material's, and lack a thin layer's confinement, though a monolayer's are those of the lone sheet. A crystal's have r²SCAN's shift from spin–orbit coupling, which nothing else has, and a glass's lie in the tails of its bands. Against 10 measured levels of dangling bonds at Si and SiC under SiO₂, HSE06 was 0.58 eV off on average (28% of the gap). That failed our check, as it did no better between like cases than predicting no change. On Si its +1/0 levels were on average 0.31 eV too low (28%), and its 0/−1 levels 0.13 eV too high (12%). On SiC those of a C adatom over a second-layer C, which may not be the measured centre, were 2.01 eV too high (62%). Against 46 measured levels of main-group defects in bulk crystals, placed in the middle of such stacks' channels, HSE06 gave a value for 43, and was 0.13 eV off on average (7% of the gap). That missed our marks, but beat predicting no change between like cases. Against 24 measured levels of transition metals placed likewise, HSE06 was 0.18 eV off on average (13% of the gap). That passed our check. Against 9 measured levels in insulators, which are less surely assigned, HSE06 gave a value for 7, and was 0.54 eV off on average (8% of the insulator's calculated gap), mostly too low. That missed our marks, but beat predicting no change between like cases. Against 36 measured valence offsets at insulators, HSE06 was 0.73 eV off on average (36% of their size), mostly too low. That missed our marks, but beat predicting no change between like cases. HSE06's isotropic hyperfine couplings were a median of 22% from 9 measured ones. That missed our marks, but beat predicting no change between like cases."], "members": [{"member": "0%: interstitial O, in charge +2, 6.0 Å into the monoclinic HfO₂ from interface 1, monoclinic HfO₂(001) under amorphous SiO₂; in charge +1, 6.1 Å into the monoclinic HfO₂ from interface 1, monoclinic HfO₂(001) under amorphous SiO₂ (started beside O52), from the valence edge of monoclinic HfO₂", "note": "In HSE06 these two charges are never the lowest together. In HSE06's charge +2 two separate pairs of anions have bonded to each other (O52–O268 and O92–O241). A neutral interstitial makes one such peroxide, and the second takes the two holes. A level that makes it may be the stack's own, and the search reaches it beside only some defects. In HSE06's charge −2 the added atom has displaced one of the stack's own, which leaves O59 as the interstitial. The place given is that one's, but the near atoms are centred on the added atom.", "HSE06": 1.62, "TASK": 0.65, "r²SCAN": 0.63}, {"member": "100%: interstitial O, in charge +2, 6.0 Å into the monoclinic ZrO₂ from interface 1, monoclinic ZrO₂(001) under amorphous SiO₂; in charge +1, 4.9 Å into the monoclinic ZrO₂ from interface 1, monoclinic ZrO₂(001) under amorphous SiO₂ (started beside O52), from the valence edge of monoclinic ZrO₂", "note": "In HSE06 these two charges are never the lowest together. In HSE06's charge −2 the stack has rebonded well beyond the defect, and an atom over 5 Å away has moved by over 1 Å. Its energy and levels include that rearrangement. In HSE06's charge +2 two separate pairs of anions have bonded to each other (O52–O268 and O92–O241). A neutral interstitial makes one such peroxide, and the second takes the two holes. A level that makes it may be the stack's own, and the search reaches it beside only some defects. In HSE06's charge 0 and −2 the added atom has displaced one of the stack's own, which leaves O52 or O55 as the interstitial. The place given is that one's, but the near atoms are centred on the added atom.", "HSE06": 1.75, "HISS": 2.38, "TASK": 0.77, "r²SCAN": 0.83}], "agreement": {"margin": 0.05, "TASK against HSE06": {"on_each_member's_sign": {"agree": 2, "disagree": 0}, "on_each_pair's_order": {"agree": 1, "disagree": 0}, "mean_difference": -0.975, "mean_absolute_difference_as_percent_of_the_mean_size": 57.9, "mean_absolute_difference_in_changes_between_members_as_percent_of_their_mean_size": 7.7}, "r²SCAN against HSE06": {"on_each_member's_sign": {"agree": 2, "disagree": 0}, "on_each_pair's_order": {"agree": 1, "disagree": 0}, "mean_difference": -0.955, "mean_absolute_difference_as_percent_of_the_mean_size": 56.7, "mean_absolute_difference_in_changes_between_members_as_percent_of_their_mean_size": 53.8}}}, {"quantity": "the level +2/0, in eV over the valence edge that each member names", "methods_and_checks": ["Plane-wave PAW DFT, with waves that fade out about a cutoff of 510 eV and end at 561, the one k-point (¼, ¼, ¼) and 0.01 eV of Gaussian smearing. The meta-GGA r²SCAN and the screened hybrid HSE06 each relaxed all the atoms, at a fixed lattice. Each cell is a periodic stack of 200 to 350 atoms or so, and a charge's images are corrected for in a model of layered dielectrics. Each charge has the lowest form that a search found near that site with the charge kept at the defect. Where a level lies outside the stack's gap, one of its charges is only metastable, and may lie several eV over a form that gives its carrier to the bands. A layer's band edges are calculated apart, in the same functional on a k-mesh, and lined up by the potential at its inner atoms. They are the bulk material's, and lack a thin layer's confinement, though a monolayer's are those of the lone sheet. A crystal's have r²SCAN's shift from spin–orbit coupling, which nothing else has, and a glass's lie in the tails of its bands. Against 10 measured levels of dangling bonds at Si and SiC under SiO₂, HSE06 was 0.58 eV off on average (28% of the gap). That failed our check, as it did no better between like cases than predicting no change. On Si its +1/0 levels were on average 0.31 eV too low (28%), and its 0/−1 levels 0.13 eV too high (12%). On SiC those of a C adatom over a second-layer C, which may not be the measured centre, were 2.01 eV too high (62%). Against 46 measured levels of main-group defects in bulk crystals, placed in the middle of such stacks' channels, HSE06 gave a value for 43, and was 0.13 eV off on average (7% of the gap). That missed our marks, but beat predicting no change between like cases. Against 24 measured levels of transition metals placed likewise, HSE06 was 0.18 eV off on average (13% of the gap). That passed our check. Against 9 measured levels in insulators, which are less surely assigned, HSE06 gave a value for 7, and was 0.54 eV off on average (8% of the insulator's calculated gap), mostly too low. That missed our marks, but beat predicting no change between like cases. Against 36 measured valence offsets at insulators, HSE06 was 0.73 eV off on average (36% of their size), mostly too low. That missed our marks, but beat predicting no change between like cases. HSE06's isotropic hyperfine couplings were a median of 22% from 9 measured ones. That missed our marks, but beat predicting no change between like cases."], "members": [{"member": "0%: interstitial O, in charge +2, 6.0 Å into the monoclinic HfO₂ from interface 1, monoclinic HfO₂(001) under amorphous SiO₂; in charge 0, 6.3 Å into the monoclinic HfO₂ from interface 1, monoclinic HfO₂(001) under amorphous SiO₂ (started beside O52), from the valence edge of monoclinic HfO₂", "note": "In HSE06's charge +2 two separate pairs of anions have bonded to each other (O52–O268 and O92–O241). A neutral interstitial makes one such peroxide, and the second takes the two holes. A level that makes it may be the stack's own, and the search reaches it beside only some defects. In HSE06's charge −2 the added atom has displaced one of the stack's own, which leaves O59 as the interstitial. The place given is that one's, but the near atoms are centred on the added atom.", "HSE06": 1.36, "HISS": 1.89, "TASK": 0.51, "r²SCAN": 0.56}, {"member": "100%: interstitial O, in charge +2, 6.0 Å into the monoclinic ZrO₂ from interface 1, monoclinic ZrO₂(001) under amorphous SiO₂; in charge 0, 3.6 Å into the monoclinic ZrO₂ from interface 1, monoclinic ZrO₂(001) under amorphous SiO₂ (started beside O52), from the valence edge of monoclinic ZrO₂", "note": "In HSE06's charge −2 the stack has rebonded well beyond the defect, and an atom over 5 Å away has moved by over 1 Å. Its energy and levels include that rearrangement. In HSE06's charge +2 two separate pairs of anions have bonded to each other (O52–O268 and O92–O241). A neutral interstitial makes one such peroxide, and the second takes the two holes. A level that makes it may be the stack's own, and the search reaches it beside only some defects. In HSE06's charge 0 and −2 the added atom has displaced one of the stack's own, which leaves O52 or O55 as the interstitial. The place given is that one's, but the near atoms are centred on the added atom.", "HSE06": 1.4, "HISS": 1.92, "TASK": 0.56, "r²SCAN": 0.64}], "agreement": {"margin": 0.05, "HISS against HSE06": {"on_each_member's_sign": {"agree": 2, "disagree": 0}, "on_each_pair's_order": {"agree": 0, "disagree": 0, "too_close_to_tell": 1}, "mean_difference": 0.525, "mean_absolute_difference_as_percent_of_the_mean_size": 38.0, "mean_absolute_difference_in_changes_between_members_as_percent_of_their_mean_size": null}, "TASK against HSE06": {"on_each_member's_sign": {"agree": 2, "disagree": 0}, "on_each_pair's_order": {"agree": 0, "disagree": 0, "too_close_to_tell": 1}, "mean_difference": -0.845, "mean_absolute_difference_as_percent_of_the_mean_size": 61.2, "mean_absolute_difference_in_changes_between_members_as_percent_of_their_mean_size": null}, "r²SCAN against HSE06": {"on_each_member's_sign": {"agree": 2, "disagree": 0}, "on_each_pair's_order": {"agree": 0, "disagree": 0, "too_close_to_tell": 1}, "mean_difference": -0.78, "mean_absolute_difference_as_percent_of_the_mean_size": 56.5, "mean_absolute_difference_in_changes_between_members_as_percent_of_their_mean_size": null}}}, {"quantity": "the level 0/−1, in eV over the valence edge that each member names", "methods_and_checks": ["Plane-wave PAW DFT, with waves that fade out about a cutoff of 510 eV and end at 561, the one k-point (¼, ¼, ¼) and 0.01 eV of Gaussian smearing. The meta-GGA r²SCAN and the screened hybrid HSE06 each relaxed all the atoms, at a fixed lattice. Each cell is a periodic stack of 200 to 350 atoms or so, and a charge's images are corrected for in a model of layered dielectrics. Each charge has the lowest form that a search found near that site with the charge kept at the defect. Where a level lies outside the stack's gap, one of its charges is only metastable, and may lie several eV over a form that gives its carrier to the bands. A layer's band edges are calculated apart, in the same functional on a k-mesh, and lined up by the potential at its inner atoms. They are the bulk material's, and lack a thin layer's confinement, though a monolayer's are those of the lone sheet. A crystal's have r²SCAN's shift from spin–orbit coupling, which nothing else has, and a glass's lie in the tails of its bands. Against 10 measured levels of dangling bonds at Si and SiC under SiO₂, HSE06 was 0.58 eV off on average (28% of the gap). That failed our check, as it did no better between like cases than predicting no change. On Si its +1/0 levels were on average 0.31 eV too low (28%), and its 0/−1 levels 0.13 eV too high (12%). On SiC those of a C adatom over a second-layer C, which may not be the measured centre, were 2.01 eV too high (62%). Against 46 measured levels of main-group defects in bulk crystals, placed in the middle of such stacks' channels, HSE06 gave a value for 43, and was 0.13 eV off on average (7% of the gap). That missed our marks, but beat predicting no change between like cases. Against 24 measured levels of transition metals placed likewise, HSE06 was 0.18 eV off on average (13% of the gap). That passed our check. Against 9 measured levels in insulators, which are less surely assigned, HSE06 gave a value for 7, and was 0.54 eV off on average (8% of the insulator's calculated gap), mostly too low. That missed our marks, but beat predicting no change between like cases. Against 36 measured valence offsets at insulators, HSE06 was 0.73 eV off on average (36% of their size), mostly too low. That missed our marks, but beat predicting no change between like cases. HSE06's isotropic hyperfine couplings were a median of 22% from 9 measured ones. That missed our marks, but beat predicting no change between like cases."], "members": [{"member": "0%: interstitial O, in charge 0, 6.3 Å into the monoclinic HfO₂ from interface 1, monoclinic HfO₂(001) under amorphous SiO₂; in charge −1, 6.2 Å into the monoclinic HfO₂ from interface 2, monoclinic HfO₂(001) over amorphous SiO₂ (started beside O52), from the valence edge of monoclinic HfO₂", "note": "In HSE06 these two charges are never the lowest together. In HSE06's charge +2 two separate pairs of anions have bonded to each other (O52–O268 and O92–O241). A neutral interstitial makes one such peroxide, and the second takes the two holes. A level that makes it may be the stack's own, and the search reaches it beside only some defects. In HSE06's charge −2 the added atom has displaced one of the stack's own, which leaves O59 as the interstitial. The place given is that one's, but the near atoms are centred on the added atom.", "HSE06": 2.61, "HISS": 3.23, "TASK": 1.84, "r²SCAN": 1.64}, {"member": "100%: interstitial O, in charge 0, 3.6 Å into the monoclinic ZrO₂ from interface 1, monoclinic ZrO₂(001) under amorphous SiO₂; in charge −1, 6.3 Å into the monoclinic ZrO₂ from interface 1, monoclinic ZrO₂(001) under amorphous SiO₂ (started beside O52), from the valence edge of monoclinic ZrO₂", "note": "In HSE06 these two charges are never the lowest together. In HSE06's charge −2 the stack has rebonded well beyond the defect, and an atom over 5 Å away has moved by over 1 Å. Its energy and levels include that rearrangement. In HSE06's charge +2 two separate pairs of anions have bonded to each other (O52–O268 and O92–O241). A neutral interstitial makes one such peroxide, and the second takes the two holes. A level that makes it may be the stack's own, and the search reaches it beside only some defects. In HSE06's charge 0 and −2 the added atom has displaced one of the stack's own, which leaves O52 or O55 as the interstitial. The place given is that one's, but the near atoms are centred on the added atom.", "HSE06": 2.73, "HISS": 3.38, "TASK": 1.92, "r²SCAN": 1.8}], "agreement": {"margin": 0.05, "HISS against HSE06": {"on_each_member's_sign": {"agree": 2, "disagree": 0}, "on_each_pair's_order": {"agree": 1, "disagree": 0}, "mean_difference": 0.635, "mean_absolute_difference_as_percent_of_the_mean_size": 23.8, "mean_absolute_difference_in_changes_between_members_as_percent_of_their_mean_size": 25.0}, "TASK against HSE06": {"on_each_member's_sign": {"agree": 2, "disagree": 0}, "on_each_pair's_order": {"agree": 1, "disagree": 0}, "mean_difference": -0.79, "mean_absolute_difference_as_percent_of_the_mean_size": 29.6, "mean_absolute_difference_in_changes_between_members_as_percent_of_their_mean_size": 33.3}, "r²SCAN against HSE06": {"on_each_member's_sign": {"agree": 2, "disagree": 0}, "on_each_pair's_order": {"agree": 1, "disagree": 0}, "mean_difference": -0.95, "mean_absolute_difference_as_percent_of_the_mean_size": 35.6, "mean_absolute_difference_in_changes_between_members_as_percent_of_their_mean_size": 33.3}}}, {"quantity": "the level 0/−2, in eV over the valence edge that each member names", "methods_and_checks": ["Plane-wave PAW DFT, with waves that fade out about a cutoff of 510 eV and end at 561, the one k-point (¼, ¼, ¼) and 0.01 eV of Gaussian smearing. The meta-GGA r²SCAN and the screened hybrid HSE06 each relaxed all the atoms, at a fixed lattice. Each cell is a periodic stack of 200 to 350 atoms or so, and a charge's images are corrected for in a model of layered dielectrics. Each charge has the lowest form that a search found near that site with the charge kept at the defect. Where a level lies outside the stack's gap, one of its charges is only metastable, and may lie several eV over a form that gives its carrier to the bands. A layer's band edges are calculated apart, in the same functional on a k-mesh, and lined up by the potential at its inner atoms. They are the bulk material's, and lack a thin layer's confinement, though a monolayer's are those of the lone sheet. A crystal's have r²SCAN's shift from spin–orbit coupling, which nothing else has, and a glass's lie in the tails of its bands. Against 10 measured levels of dangling bonds at Si and SiC under SiO₂, HSE06 was 0.58 eV off on average (28% of the gap). That failed our check, as it did no better between like cases than predicting no change. On Si its +1/0 levels were on average 0.31 eV too low (28%), and its 0/−1 levels 0.13 eV too high (12%). On SiC those of a C adatom over a second-layer C, which may not be the measured centre, were 2.01 eV too high (62%). Against 46 measured levels of main-group defects in bulk crystals, placed in the middle of such stacks' channels, HSE06 gave a value for 43, and was 0.13 eV off on average (7% of the gap). That missed our marks, but beat predicting no change between like cases. Against 24 measured levels of transition metals placed likewise, HSE06 was 0.18 eV off on average (13% of the gap). That passed our check. Against 9 measured levels in insulators, which are less surely assigned, HSE06 gave a value for 7, and was 0.54 eV off on average (8% of the insulator's calculated gap), mostly too low. That missed our marks, but beat predicting no change between like cases. Against 36 measured valence offsets at insulators, HSE06 was 0.73 eV off on average (36% of their size), mostly too low. That missed our marks, but beat predicting no change between like cases. HSE06's isotropic hyperfine couplings were a median of 22% from 9 measured ones. That missed our marks, but beat predicting no change between like cases."], "members": [{"member": "0%: interstitial O, in charge 0, 6.3 Å into the monoclinic HfO₂ from interface 1, monoclinic HfO₂(001) under amorphous SiO₂; in charge −2, 4.6 Å into the monoclinic HfO₂ from interface 2, monoclinic HfO₂(001) over amorphous SiO₂ (started beside O52), from the valence edge of monoclinic HfO₂", "note": "In HSE06's charge +2 two separate pairs of anions have bonded to each other (O52–O268 and O92–O241). A neutral interstitial makes one such peroxide, and the second takes the two holes. A level that makes it may be the stack's own, and the search reaches it beside only some defects. In HSE06's charge −2 the added atom has displaced one of the stack's own, which leaves O59 as the interstitial. The place given is that one's, but the near atoms are centred on the added atom.", "HSE06": 2.3, "HISS": 2.87, "TASK": 1.58, "r²SCAN": 1.48}, {"member": "100%: interstitial O, in charge 0, 3.6 Å into the monoclinic ZrO₂ from interface 1, monoclinic ZrO₂(001) under amorphous SiO₂; in charge −2, 4.6 Å into the monoclinic ZrO₂ from interface 2, monoclinic ZrO₂(001) over amorphous SiO₂ (started beside O52), from the valence edge of monoclinic ZrO₂", "note": "In HSE06's charge −2 the stack has rebonded well beyond the defect, and an atom over 5 Å away has moved by over 1 Å. Its energy and levels include that rearrangement. In HSE06's charge +2 two separate pairs of anions have bonded to each other (O52–O268 and O92–O241). A neutral interstitial makes one such peroxide, and the second takes the two holes. A level that makes it may be the stack's own, and the search reaches it beside only some defects. In HSE06's charge 0 and −2 the added atom has displaced one of the stack's own, which leaves O52 or O55 as the interstitial. The place given is that one's, but the near atoms are centred on the added atom.", "HSE06": 1.84, "HISS": 2.35, "TASK": 1.23, "r²SCAN": 1.06}], "agreement": {"margin": 0.05, "HISS against HSE06": {"on_each_member's_sign": {"agree": 2, "disagree": 0}, "on_each_pair's_order": {"agree": 1, "disagree": 0}, "mean_difference": 0.54, "mean_absolute_difference_as_percent_of_the_mean_size": 26.1, "mean_absolute_difference_in_changes_between_members_as_percent_of_their_mean_size": 13.0}, "TASK against HSE06": {"on_each_member's_sign": {"agree": 2, "disagree": 0}, "on_each_pair's_order": {"agree": 1, "disagree": 0}, "mean_difference": -0.665, "mean_absolute_difference_as_percent_of_the_mean_size": 32.1, "mean_absolute_difference_in_changes_between_members_as_percent_of_their_mean_size": 23.9}, "r²SCAN against HSE06": {"on_each_member's_sign": {"agree": 2, "disagree": 0}, "on_each_pair's_order": {"agree": 1, "disagree": 0}, "mean_difference": -0.8, "mean_absolute_difference_as_percent_of_the_mean_size": 38.6, "mean_absolute_difference_in_changes_between_members_as_percent_of_their_mean_size": 8.7}}}, {"quantity": "the level −1/−2, in eV over the valence edge that each member names", "methods_and_checks": ["Plane-wave PAW DFT, with waves that fade out about a cutoff of 510 eV and end at 561, the one k-point (¼, ¼, ¼) and 0.01 eV of Gaussian smearing. The meta-GGA r²SCAN and the screened hybrid HSE06 each relaxed all the atoms, at a fixed lattice. Each cell is a periodic stack of 200 to 350 atoms or so, and a charge's images are corrected for in a model of layered dielectrics. Each charge has the lowest form that a search found near that site with the charge kept at the defect. Where a level lies outside the stack's gap, one of its charges is only metastable, and may lie several eV over a form that gives its carrier to the bands. A layer's band edges are calculated apart, in the same functional on a k-mesh, and lined up by the potential at its inner atoms. They are the bulk material's, and lack a thin layer's confinement, though a monolayer's are those of the lone sheet. A crystal's have r²SCAN's shift from spin–orbit coupling, which nothing else has, and a glass's lie in the tails of its bands. Against 10 measured levels of dangling bonds at Si and SiC under SiO₂, HSE06 was 0.58 eV off on average (28% of the gap). That failed our check, as it did no better between like cases than predicting no change. On Si its +1/0 levels were on average 0.31 eV too low (28%), and its 0/−1 levels 0.13 eV too high (12%). On SiC those of a C adatom over a second-layer C, which may not be the measured centre, were 2.01 eV too high (62%). Against 46 measured levels of main-group defects in bulk crystals, placed in the middle of such stacks' channels, HSE06 gave a value for 43, and was 0.13 eV off on average (7% of the gap). That missed our marks, but beat predicting no change between like cases. Against 24 measured levels of transition metals placed likewise, HSE06 was 0.18 eV off on average (13% of the gap). That passed our check. Against 9 measured levels in insulators, which are less surely assigned, HSE06 gave a value for 7, and was 0.54 eV off on average (8% of the insulator's calculated gap), mostly too low. That missed our marks, but beat predicting no change between like cases. Against 36 measured valence offsets at insulators, HSE06 was 0.73 eV off on average (36% of their size), mostly too low. That missed our marks, but beat predicting no change between like cases. HSE06's isotropic hyperfine couplings were a median of 22% from 9 measured ones. That missed our marks, but beat predicting no change between like cases."], "members": [{"member": "0%: interstitial O, in charge −1, 6.2 Å into the monoclinic HfO₂ from interface 2, monoclinic HfO₂(001) over amorphous SiO₂; in charge −2, 4.6 Å into the monoclinic HfO₂ from interface 2, monoclinic HfO₂(001) over amorphous SiO₂ (started beside O52), from the valence edge of monoclinic HfO₂", "note": "In HSE06 these two charges are never the lowest together. In HSE06's charge +2 two separate pairs of anions have bonded to each other (O52–O268 and O92–O241). A neutral interstitial makes one such peroxide, and the second takes the two holes. A level that makes it may be the stack's own, and the search reaches it beside only some defects. In HSE06's charge −2 the added atom has displaced one of the stack's own, which leaves O59 as the interstitial. The place given is that one's, but the near atoms are centred on the added atom.", "HSE06": 2.0, "HISS": 2.51, "TASK": 1.33, "r²SCAN": 1.31}, {"member": "100%: interstitial O, in charge −1, 6.3 Å into the monoclinic ZrO₂ from interface 1, monoclinic ZrO₂(001) under amorphous SiO₂; in charge −2, 4.6 Å into the monoclinic ZrO₂ from interface 2, monoclinic ZrO₂(001) over amorphous SiO₂ (started beside O52), from the valence edge of monoclinic ZrO₂", "note": "In HSE06 these two charges are never the lowest together. In HSE06's charge −2 the stack has rebonded well beyond the defect, and an atom over 5 Å away has moved by over 1 Å. Its energy and levels include that rearrangement. In HSE06's charge +2 two separate pairs of anions have bonded to each other (O52–O268 and O92–O241). A neutral interstitial makes one such peroxide, and the second takes the two holes. A level that makes it may be the stack's own, and the search reaches it beside only some defects. In HSE06's charge 0 and −2 the added atom has displaced one of the stack's own, which leaves O52 or O55 as the interstitial. The place given is that one's, but the near atoms are centred on the added atom.", "HSE06": 0.95, "HISS": 1.32, "TASK": 0.53, "r²SCAN": 0.31}], "agreement": {"margin": 0.05, "HISS against HSE06": {"on_each_member's_sign": {"agree": 2, "disagree": 0}, "on_each_pair's_order": {"agree": 1, "disagree": 0}, "mean_difference": 0.44, "mean_absolute_difference_as_percent_of_the_mean_size": 29.8, "mean_absolute_difference_in_changes_between_members_as_percent_of_their_mean_size": 13.3}, "TASK against HSE06": {"on_each_member's_sign": {"agree": 2, "disagree": 0}, "on_each_pair's_order": {"agree": 1, "disagree": 0}, "mean_difference": -0.545, "mean_absolute_difference_as_percent_of_the_mean_size": 36.9, "mean_absolute_difference_in_changes_between_members_as_percent_of_their_mean_size": 23.8}, "r²SCAN against HSE06": {"on_each_member's_sign": {"agree": 2, "disagree": 0}, "on_each_pair's_order": {"agree": 1, "disagree": 0}, "mean_difference": -0.665, "mean_absolute_difference_as_percent_of_the_mean_size": 45.1, "mean_absolute_difference_in_changes_between_members_as_percent_of_their_mean_size": 4.8}}}]}